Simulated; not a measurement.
{"formula": "Sr4Au5Zn2", "space_group": "P2/m", "property": "Mössbauer parameters", "of": {"nucleus": "197Au"}, "method": {"name": "r²SCAN", "program": "dft", "known_error": "Those of linear gold(I) were 11 to 38% too small, and those of square-planar gold(III) up to 1.9 mm/s off, most of all where the measured one is near zero."}, "notes": ["Spin–orbit coupling is left out, which can move the gradients at and beside Au. In our tests it moved some heavy elements' by next to nothing, and Bi's in Bi₂Se₃ by over half.", "The line was fitted to shifts from −1.47 to +2.45 mm/s, so one outside that range may be further off."], "values": {"sites": {"Au1": {"isomer_shift_mm_per_s": null, "quadrupole_splitting_mm_per_s": -2.75, "Vzz_1e21_V_per_m2": -24.0, "asymmetry": 0.71, "Vzz_axis": "at 23° to its shortest bond (to Au)"}, "Au2": {"isomer_shift_mm_per_s": null, "quadrupole_splitting_mm_per_s": -2.76, "Vzz_1e21_V_per_m2": -24.1, "asymmetry": 0.7, "Vzz_axis": "at 32° to its shortest bond (to Zn)"}, "Au3": {"isomer_shift_mm_per_s": null, "quadrupole_splitting_mm_per_s": 2.59, "Vzz_1e21_V_per_m2": 23.7, "asymmetry": 0.43, "Vzz_axis": "along b"}}}, "structure": {"cell": {"a": 7.734, "b": 4.162, "c": 8.947, "beta": 93.08}, "sites": [["Sr", "2m", 0.2131, 0, 0.3523], ["Sr", "2m", 0.2706, 0, 0.8687], ["Au", "1b", 0, 0.5, 0], ["Au", "2n", 0.1126, 0.5, 0.6248], ["Au", "2n", 0.3831, 0.5, 0.1247], ["Zn", "2n", 0.4405, 0.5, 0.6243]], "relaxed_in": "r²SCAN", "starting_structure": "a calculated one from the Alexandria database"}, "ground_state": {"method": "r²SCAN", "program": "dft", "energy_above_hull_meV_per_atom": 58, "magnetic_order": "none"}, "notes_on_the_results": {"notes": ["The parameters are for atoms at rest. Velocities are for the γ ray of 77.3 keV. The splitting has the sign of eQVzz, for the ground level's tabulated quadrupole moment Q of +547 mb (Stone, IAEA, INDC(NDS)-0833, 2021). A site's number counts its element's sites in the structure's order.", "At Au1 the isomer shift comes out as +5.41 mm/s.", "At Au2 the isomer shift comes out as +6.45 mm/s.", "At Au3 the isomer shift comes out as +6.15 mm/s.", "By Löwdin's projections in the DFT code, Au1's d orbitals hold 9.75 electrons, and dxy + dx²−y² − (dxz + dyz)/2 − dz² is 0.00, with z along the axis of Vzz; Au2's d orbitals hold 9.73 electrons, and dxy + dx²−y² − (dxz + dyz)/2 − dz² is +0.02, with z along the axis of Vzz; Au3's d orbitals hold 9.73 electrons, and dxy + dx²−y² − (dxz + dyz)/2 − dz² is 0.00, with z along the axis of Vzz. These counts move charge from anions to cations, so they compare only between sites with like neighbours, and to about 0.03 electron. A positive imbalance makes Vzz more positive, but uneven p orbitals, which aren't counted, often outweigh it.", "The isomer shift is against a source in Pt, from the density at the nucleus by a straight line that is fitted to the measured shifts of 12 sites. It misses those by nearly a fifth of their range, so the shift isn't given as a value."]}, "run_times": {"this_property": ["r²SCAN single point with electric field gradients (11 atoms, 616 k-points): 1.7 min on 4 vCPUs (Intel Xeon).", "r²SCAN single point with electric field gradients on a coarser k-mesh as a check (11 atoms, 320 k-points): 33 s on 4 vCPUs (Intel Xeon).", "r²SCAN single point (11 atoms, 320 k-points): 44 s on 16 vCPUs (Intel Xeon).", "Together these used 21 vCPU-minutes."]}}